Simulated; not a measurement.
{"formula": "Sr2NiRhO6", "space_group": "I4/m", "property": "infrared spectrum", "method": {"name": "r²SCAN+U (U = 2.4 eV on Ni), from the harmonic vibrations at Γ and the Born charges, with those charges from Berry phases, and with the electronic permittivity in PBEsol+U (U = 6.2 eV on Ni and 3.5 eV on Rh)", "program": "dft", "known_error": "In our tests of r²SCAN on 200 measured infrared and Raman lines of 41 crystals, half of the frequencies were within 1.6% and nine in ten within 7%, soft ones worst, but no intensity was compared with a measurement; none of those tests was on a magnet."}, "notes": ["By symmetry, the optical modes are 3Ag + 3Bg + 3Eg, seen in Raman spectra alone; 4Au + 5Eu, seen in infrared spectra alone; and Bu, seen in neither.", "Only a few kinds of bond are examined in naming a mode's motion, so it may also stretch others.", "The magnetic order has less symmetry than the atoms, and the modes are averaged over its domains, so any splitting that it causes is left out.", "The lines are at their harmonic, transverse frequencies. Stability away from Γ wasn't calculated. Intensities are areas, averaged over directions and for a mole of the formula as it's written. A relative one has the largest as 100, and is null where symmetry forbids the line. Brackets give the direction of the field that is absorbed. Only the main shares of the kinetic energy are given.", "The remaining notes are on the crystal's structure and ground state.", "r²SCAN+U can choose the wrong magnetic order, or give one to a crystal that really has none."], "caution": "Some of these results are doubtful; see the notes after them.", "values": {"infrared_active_lines": 9, "strongest_line_cm-1": 602, "its_intensity_km_per_mol": 4035, "total_intensity_km_per_mol": 10937, "highest_polar_longitudinal_frequency_cm-1": 656, "lines": [{"frequency_cm-1": 65, "symmetry": "Eg", "relative_intensity": null, "raman_active": true, "kinetic_energy": "O 92%"}, {"frequency_cm-1": 142, "symmetry": "Eu (⊥ c)", "relative_intensity": 11, "raman_active": false, "kinetic_energy": "Sr 59%, Rh 17%"}, {"frequency_cm-1": 145, "symmetry": "Eg", "relative_intensity": null, "raman_active": true, "kinetic_energy": "Sr 92%"}, {"frequency_cm-1": 150, "symmetry": "Bg", "relative_intensity": null, "raman_active": true, "kinetic_energy": "Sr 100%"}, {"frequency_cm-1": 167, "symmetry": "Au (∥ c)", "relative_intensity": 3, "raman_active": false, "kinetic_energy": "Sr 58%, Ni 17%, Rh 17%"}, {"frequency_cm-1": 195, "symmetry": "Ag", "relative_intensity": null, "raman_active": true, "kinetic_energy": "O 100%"}, {"frequency_cm-1": 232, "symmetry": "Au (∥ c)", "relative_intensity": 13, "raman_active": false, "kinetic_energy": "Ni 68%, O 20%", "motion": "stretches Ni–O"}, {"frequency_cm-1": 243, "symmetry": "Eu (⊥ c)", "relative_intensity": 16, "raman_active": false, "kinetic_energy": "Ni 61%, O 31%"}, {"frequency_cm-1": 284, "symmetry": "Bu", "relative_intensity": null, "raman_active": false, "kinetic_energy": "O 100%"}, {"frequency_cm-1": 291, "symmetry": "Eu (⊥ c)", "relative_intensity": 0, "raman_active": false, "kinetic_energy": "O 83%"}, {"frequency_cm-1": 347, "symmetry": "Au (∥ c)", "relative_intensity": 32, "raman_active": false, "kinetic_energy": "O 59%, Rh 39%"}, {"frequency_cm-1": 367, "symmetry": "Eu (⊥ c)", "relative_intensity": 45, "raman_active": false, "kinetic_energy": "O 59%, Rh 38%"}, {"frequency_cm-1": 394, "symmetry": "Eg", "relative_intensity": null, "raman_active": true, "kinetic_energy": "O 100%"}, {"frequency_cm-1": 398, "symmetry": "Bg", "relative_intensity": null, "raman_active": true, "kinetic_energy": "O 100%"}, {"frequency_cm-1": 512, "symmetry": "Ag", "relative_intensity": null, "raman_active": true, "kinetic_energy": "O 100%", "motion": "stretches Rh–O and Ni–O"}, {"frequency_cm-1": 523, "symmetry": "Bg", "relative_intensity": null, "raman_active": true, "kinetic_energy": "O 100%", "motion": "stretches Rh–O and Ni–O"}, {"frequency_cm-1": 589, "symmetry": "Au (∥ c)", "relative_intensity": 50, "raman_active": false, "kinetic_energy": "O 91%", "motion": "stretches Rh–O and Ni–O"}, {"frequency_cm-1": 602, "symmetry": "Eu (⊥ c)", "relative_intensity": 100, "raman_active": false, "kinetic_energy": "O 90%", "motion": "stretches Rh–O and Ni–O"}, {"frequency_cm-1": 693, "symmetry": "Ag", "relative_intensity": null, "raman_active": true, "kinetic_energy": "O 100%", "motion": "stretches Rh–O and Ni–O"}]}, "structure": {"cell": {"a": 5.5, "c": 7.932}, "sites": [["Sr", "4d", 0, 0.5, 0.25], ["Ni", "2a", 0, 0, 0], ["Rh", "2b", 0, 0, 0.5], ["O", "4e", 0, 0, 0.257], ["O", "8h", 0.2156, 0.2962, 0]], "relaxed_in": "r²SCAN+U (U = 2.4 eV on Ni)", "starting_structure": "a calculated one from the Alexandria database"}, "ground_state": {"method": "r²SCAN+U", "program": "dft", "energy_above_hull_meV_per_atom": 0, "magnetic_order": "antiferromagnetic"}, "notes_on_the_results": {"notes": ["HSE06 gave no electronic permittivity. The response to a field didn't converge with the k-points of our usual mesh, and no finer one was run. So PBEsol stood in for HSE06, with a U of 6.2 eV on Ni and 3.5 eV on Rh. In our tests PBEsol+U's value was 8 to 34% above HSE06's in seven magnets, and 81% in one with a narrow gap, so it doesn't compare well with another crystal's in HSE06.", "The Born charges, as means over directions and each element's atoms, are 2.56 for Sr, 2.73 for Ni, 7.31 for Rh and −2.53 for O. A line's dipole needn't follow from the mean Born charges, since their principal values run from −4.33 to −1.56 for O.", "The remaining notes are on the crystal's structure and ground state.", "In its magnetic order, a distortion shifts atoms by up to 0.04 Å, which is averaged out in the structure that is given.", "The crystal has moments on Rh, which has no U, and in our tests on such compounds the gap in r²SCAN+U was typically a third of HSE06's.", "The ground state leaves out spin–orbit coupling, which is strong on Rh, and can change or remove the moments, and with them the order and any gap."]}, "run_times": {"this_property": ["r²SCAN+U finite-difference Γ-point phonons with their ground state (40 atoms, 90 k-points, spin-polarised): 75 min on 16 vCPUs (Intel Xeon).", "r²SCAN+U single point with Berry-phase polarisation, 37 runs (40 atoms, 140 k-points, spin-polarised): 1.7 to 8.2 min each on 16 vCPUs, summing to 2.9 h.", "HSE06 single point (40 atoms, 16 k-points, spin-polarised): 2.0 min on 16 vCPUs (Intel Xeon).", "HSE06 DFPT permittivity and Born charges with their ground state (40 atoms, 16 k-points, spin-polarised): 2.9 h on 32 vCPUs (Intel Xeon).", "PBEsol+U single point, 7 runs (40 atoms, spin-polarised): from 9 s (24 k-points) to 44 s (90 k-points) on 16 vCPUs, summing to 1.8 min.", "PBEsol+U search for the lowest filling of the orbitals (40 atoms, 6 k-points, spin-polarised, light settings): 55 s on 4 vCPUs (AMD EPYC).", "PBEsol+U single point with band energies, 3 runs (40 atoms, 90 k-points, spin-polarised): from 37 s (bands at 34 k-points) to 2.2 min (bands at 105 k-points) on 16 vCPUs, summing to 3.8 min.", "PBEsol+U DFPT permittivity and Born charges with their ground state (40 atoms, 90 k-points, further k-points of its own for the field's response, spin-polarised): 21 min on 16 vCPUs (Intel Xeon).", "Together these used 166 vCPU-hours."]}}